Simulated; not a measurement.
{"formula": "CaZn(CO3)2", "space_group": "R-3", "property": "elastic stiffness", "method": {"name": "r²SCAN, from the stresses under strains of about 1% with the atoms relaxed, at 0 K", "program": "dft", "known_error": "In our tests of r²SCAN on semiconductors and insulators without moments, the bulk modulus was typically 6% from the measured one (167 crystals), and the shear modulus 4%, mostly too high (57)."}, "notes": ["The constants are the independent ones, in Voigt's notation, with x along a and y in the plane of a and b.", "The first three moduli are a polycrystal's, as Hill's means of Reuss's and Voigt's bounds, and they give the sound speeds and the Debye temperature. The hydrostatic bulk modulus is a single crystal's, in the limit of zero pressure. The minimum conductivity is Cahill's estimate of what vibrations alone would carry in the same solid fully disordered, at high temperature, and isn't the crystal's.", "An elastically stable crystal can still have unstable vibrations.", "The remaining notes are on the crystal's structure and ground state.", "The gap in r²SCAN is typically 20 to 30% too narrow, by our tests."], "values": {"bulk_modulus_GPa": 106, "shear_modulus_GPa": 41.9, "young_modulus_GPa": 111, "poisson_ratio": 0.32, "elastically_stable": true, "elastic_constants_GPa": {"C11": 204, "C12": 92.0, "C13": 70.9, "C33": 120, "C44": 39.8, "C14": 16.2, "C15": -14.1}, "density_g_per_cm3": 3.5, "hydrostatic_bulk_modulus_GPa": 101, "bulk_modulus_bounds_GPa": [101, 111], "shear_modulus_bounds_GPa": [37.1, 46.7], "universal_anisotropy_index": 1.4, "bulk_over_shear_modulus": 2.52, "young_moduli_along_x_y_z_GPa": [125, 125, 85.6], "linear_compressibilities_along_x_y_z_per_TPa": [1.92, 1.92, 6.08], "longitudinal_sound_speed_km_per_s": 6.79, "transverse_sound_speed_km_per_s": 3.46, "mean_sound_speed_km_per_s": 3.88, "debye_temperature_K": 524, "minimum_lattice_thermal_conductivity_W_per_m_K": 1.6}, "measured": ["Measured: density 3.445 g/cm³ (minrecordite, calculated from measured cell, X-ray density)."], "structure": {"cell": {"a": 4.812, "c": 16.017}, "sites": [["Ca", "3a", 0, 0, 0], ["Zn", "3b", 0, 0, 0.5], ["C", "6c", 0, 0, 0.2423], ["O", "18f", 0.0275, 0.2799, 0.2436]], "relaxed_in": "r²SCAN", "starting_structure": "a calculated one from the Materials Project"}, "ground_state": {"method": "r²SCAN", "program": "dft", "energy_above_hull_meV_per_atom": 1, "magnetic_order": "none"}, "run_times": {"this_property": ["r²SCAN relaxation in a fixed cell for the elastic constants, 5 runs (10 atoms, 196 k-points): from 5 s (4 steps) to 13 s (5 steps) on 16 vCPUs (AMD EPYC), summing to 47 s."]}}